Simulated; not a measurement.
{"formula": "BaHgNpBr6", "space_group": "P312", "property": "effective masses", "method": {"name": "r²SCAN+rVV10 without spin–orbit coupling or phonons, as the bare bands' conductivity masses, averaged over each edge's carriers at 300 K", "program": "The DFT code and BoltzTraP2 26.3.1", "known_error": "We have no test on magnets or on bands as narrow as its electrons', whose masses depend strongly on the functional, and whose real carriers often hop as small polarons."}, "notes": ["A carrier's mass is the harmonic mean over directions.", "The distance to the next band is the least at one k-point, among the states within 0.1 eV of the edge.", "A density-of-states mass is that of one band with both spins which would hold as many carriers.", "The moments are held in their order, which a real crystal may have lost at 300 K. Another order, even of nearly the same energy, can halve or double a heavy mass.", "In reality an actinide's 5f bands are much changed by spin–orbit coupling and by correlation, which are left out, so the figures for any edge that is made of them are only a rough guide.", "Coordinates of k are in the reciprocal axes of the conventional cell.", "The remaining notes are on the crystal's structure and ground state.", "A partly filled 5f shell has several states in r²SCAN, and a calculation can end in one that is up to 0.1 eV per atom above the lowest, with another gap and another ranking of the magnetic orders.", "The ground state's moments on neptunium are the spins alone, without the orbital moments that spin–orbit coupling brings. The real moments on neptunium, and their order, may be quite different, or they may vanish.", "r²SCAN puts the filled 5f levels of neptunium too high and the empty ones too low, so the real gap may be much wider than r²SCAN's, as it was by 1.5 to 2 eV in our tests of three dioxides.", "r²SCAN+rVV10 can choose the wrong magnetic order, or give one to a crystal that really has none."], "caution": "Some of these results are doubtful; see the notes after them.", "structure": {"cell": {"a": 7.995, "c": 6.73}, "sites": [["Ba", "1a", 0, 0, 0], ["Hg", "1d", "1/3", "2/3", 0.5], ["Np", "1e", "2/3", "1/3", 0], ["Br", "6l", 0.3751, 0.061, 0.7601]], "relaxed_in": "r²SCAN+rVV10", "starting_structure": "a calculated one from the Alexandria database"}, "values": {"electron_mass_mₑ": 16, "electron_masses_by_direction_mₑ": {"in the ab plane": 15, "along c": 18}, "electron_density_of_states_mass_mₑ": 8.4, "effective_density_of_conduction_states_at_300_K_per_cm3": 6.1e+20, "conduction_bottom_at": "near k = (0.67, −0.33, 0.17)", "distance_to_the_next_conduction_band_of_its_spin_eV": 0.0, "distance_to_the_conduction_bottom_of_the_other_spin_eV": 0.68, "hole_mass_mₑ": 1.5, "hole_masses_by_direction_mₑ": {"in the ab plane": 1.7, "along c": 1.3}, "hole_density_of_states_mass_mₑ": 0.89, "effective_density_of_valence_states_at_300_K_per_cm3": 2.1e+19, "valence_top_at": "A", "distance_to_the_next_valence_band_of_its_spin_eV": 1.03, "distance_to_the_valence_top_of_the_other_spin_eV": 0.09}, "ground_state": {"method": "r²SCAN+rVV10", "program": "dft", "energy_above_hull_meV_per_atom": 191, "magnetic_order": "ferromagnetic", "kind_of_order_is_decided_in_this_method": false}, "notes_on_the_results": {"notes": ["The gap of these bands, 0.57 eV, is well under HSE06's, 1.14, so their edges may be other states than the real ones, or have other shapes.", "The remaining notes are on the crystal's structure and ground state.", "The crystal's relaxation moved far from the starting structure.", "The crystal's strongest bonds, judged by their lengths, formed layers before its relaxation, and now form a three-dimensional network.", "The magnetic order is undecided, since the lowest states are too close to rank with confidence.", "The gap depends on the order: in r²SCAN+rVV10 and on the same k-points, another state, with opposed spins and no net moment, has a gap that is 0.08 eV wider."]}, "run_times": {"this_property": ["r²SCAN+rVV10 single point with band energies, 6 runs (9 atoms, 192 k-points, spin-polarised): from 49 s (bands at 1 k-point) to 3.3 min (bands at 320 k-points) on 16 vCPUs (Intel Xeon), summing to 11 min.", "BoltzTraP2, band interpolation and Boltzmann transport (9 atoms, 6 bands, 154 irreducible k-points): 3 s on 4 vCPUs (Intel Xeon).", "Together these used 3.0 vCPU-hours."]}}